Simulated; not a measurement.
{"formula": "Ta2Cr", "space_group": "I4/mmm", "property": "relaxed structure and formation energy", "method": {"name": "r²SCAN", "program": "dft", "known_error": "On magnetic metals in our tests, it missed measured formation enthalpies by 0.08 eV per atom and volumes by 2% on average. Its competing phases and elements may have used any of our builds. Put on one zero, their energies agreed within 0.13 meV per atom in nine of ten, but about one magnetic run in fifty ended in another state."}, "notes": ["A learned potential took the relaxation's first steps, and DFT finished it. No distortion of lower symmetry was looked for, except any that an order of spins or orbitals brings, so the crystal may be unstable against one.", "The values with spin–orbit coupling rest on a further run, with no atom moved and the spins started along c. All the others leave it out.", "The hull is built from a list of measured and predicted phases of these elements, in the same method. Most of those were relaxed by a learned potential and then loosely by DFT, which in a few left the potential's cell as it was.", "In our tests the cohesive energies of 22 transition metals missed by 0.4 eV per atom on average, and a compound carries its elements' errors in proportion.", "The states at the Fermi level are averaged over about 0.1 eV.", "The formation energy is relative to bcc Ta and antiferromagnetic bcc Cr.", "Our list of phases has no other structure of this formula, so none was compared.", "r²SCAN puts the magnetic metals Cr, Fe and Co too low in energy beside many of their compounds, so one that has been made can seem unstable, most of all where that element is among its competing phases. In our tests, the formation energies of CoSb, Co₂P, Zr₂Co, HfCo₂, FeGe, FeSi and Cr₃Si lay about 0.1 to 0.2 eV per atom above measured ones, but those of Pt's alloys with Cr or Fe (CrPt₃, FePt, FePt₃ and Fe₃Pt) lay about as far below.", "r²SCAN can give a metal moments that are too large, or that the real one lacks, and can choose the wrong order."], "structure": {"cell": {"a": 3.128, "c": 9.73}, "sites": [["Ta", "4e", 0, 0, 0.3451], ["Cr", "2a", 0, 0, 0]], "relaxed_in": "r²SCAN", "before_relaxation": {"source": "a calculated one from the Alexandria database", "space_group": "I4/mmm", "cell": {"a": 3.141, "c": 9.759}, "sites": [["Ta", "4e", 0, 0, 0.3448], ["Cr", "2a", 0, 0, 0]]}}, "values": {"formation_energy_eV_per_atom": 0.061, "energy_above_hull_meV_per_atom": 67, "cohesive_energy_eV_per_atom": 6.41, "band_gap_eV": 0.0, "states_at_fermi_level_per_eV_per_atom": 0.87, "unenhanced_sommerfeld_coefficient_mJ_per_K2_per_mol_of_atoms": 2.04, "density_g_per_cm3": 14.44, "volume_Å3_per_atom": 15.87, "magnetic_order": "ferromagnetic", "kind_of_order_is_decided_in_this_method": true, "net_moment_μB_per_formula_unit": 0.42, "formation_energy_with_spin_orbit_eV_per_atom": 0.051, "band_gap_with_spin_orbit_eV": 0.0, "states_at_fermi_level_with_spin_orbit_per_eV_per_atom": 0.9, "dimensions_of_bonding": 3, "is_polar": false, "nearest_neighbours_Å": {"Ta–Cr": 2.68}, "neighbours": {"Ta": "5 Cr (4 at 2.68 and 1 at 3.36 Å) and 9 Ta (4 at 2.88, 1 at 3.01 and 4 at 3.13 Å)", "Cr": "10 Ta (8 at 2.68 and 2 at 3.36 Å) and 4 Cr at 3.13 Å"}, "lowest_mixture_of_other_formulas": [{"formula": "Ta", "space_group": "P-42_1m", "share_of_atoms": 0.667, "formation_energy_eV_per_atom": -0.01, "lies_below_the_elements_reference": true, "structure_is_from": "the Materials Project"}, {"formula": "Cr", "share_of_atoms": 0.333}], "energy_above_that_mixture_meV_per_atom": 67}, "notes_on_the_results": {"notes": ["The relaxed crystal is itself among the listed phases, one from Alexandria."]}, "run_times": {"relaxation_and_ground_state": ["The learned potential PET-OMat, first guess at the structure, which DFT may not use (3 atoms): 12 s on 4 vCPUs (Intel Xeon).", "r²SCAN single point, 10 runs: from 3 s (3 atoms, 200 k-points, spin-polarised) to 24 s (3 atoms, 1,024 k-points, spin-polarised, light settings) on 4 vCPUs, summing to 95 s.", "r²SCAN single point, 2 runs (spin-polarised): 13 s (12 atoms, 256 k-points, light settings) and 13 s (6 atoms, 2,250 k-points) on 16 vCPUs.", "r²SCAN relaxation, 3 runs (3 atoms, 800 k-points, spin-polarised): from 7 s (5 steps) to 31 s (7 steps) on 4 vCPUs, summing to 46 s.", "r²SCAN relaxation, 4 runs (spin-polarised): from 8 s (3 atoms, 4,608 k-points, 5 steps) to 20 s (6 atoms, 2,250 k-points, 4 steps) on 16 vCPUs, summing to 58 s.", "r²SCAN single point, 2 runs (6 atoms, 400 k-points, spin-polarised, light settings): 15 to 56 s each on 4 vCPUs (AMD EPYC).", "r²SCAN single point, 2 runs (12 atoms, 256 k-points, spin-polarised, light settings): 16 to 29 s each on 16 vCPUs.", "r²SCAN single point with band energies (3 atoms, 4,608 k-points, bands at 387 k-points, spin-polarised): 13 s on 16 vCPUs (Intel Xeon).", "r²SCAN single point with density of states (3 atoms, 3,087 k-points, spin-polarised): 36 s on 4 vCPUs (AMD EPYC).", "r²SCAN+SOC single point with density of states (3 atoms, 3,087 k-points): 18 s on 16 vCPUs (Intel Xeon).", "Together these used 60 vCPU-minutes."]}}